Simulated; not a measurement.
{"formula": "Ag5Si2S7", "space_group": "Cc", "property": "relaxed structure and formation energy", "method": {"name": "r²SCAN", "program": "dft", "known_error": "On compounds other than oxides and halides in our tests, it missed measured formation enthalpies by 0.06 eV per atom and volumes by 1.6% on average. Its competing phases and elements may have used any of our builds. Put on one zero, their energies agreed within 0.13 meV per atom in nine of ten, but about one magnetic run in fifty ended in another state."}, "notes": ["A learned potential took the relaxation's first steps, and DFT finished it. No distortion of lower symmetry was looked for, except any that an order of spins or orbitals brings, so the crystal may be unstable against one.", "The hull is built from a list of measured and predicted phases of these elements, in the same method. Most of those were relaxed by a learned potential and then loosely by DFT, which in a few left the potential's cell as it was.", "In our tests the cohesive energies of 22 transition metals missed by 0.4 eV per atom on average, and a compound carries its elements' errors in proportion.", "The states at the Fermi level are averaged over about 0.1 eV.", "A label such as Ag1 counts that element's sites, in the structure's order.", "The formation energy is relative to fcc Ag, diamond Si and orthorhombic S₈.", "Our list of phases has no other structure of this formula, so none was compared."], "structure": {"cell": {"a": 17.127, "b": 6.674, "c": 10.499, "beta": 91.34}, "sites": [["Ag", "4a", 0, 0.0963, 0], ["Ag", "4a", 0.0598, 0.3024, 0.3559], ["Ag", "4a", 0.2178, 0.3186, 0.0548], ["Ag", "4a", 0.2817, 0.1905, 0.4388], ["Ag", "4a", 0.4302, 0.1672, 0.165], ["Si", "4a", 0.1371, 0.1766, 0.7058], ["Si", "4a", 0.3463, 0.3284, 0.767], ["S", "4a", 0.0472, 0.3143, 0.8088], ["S", "4a", 0.1087, 0.1256, 0.1632], ["S", "4a", 0.1603, 0.3285, 0.5356], ["S", "4a", 0.242, 0.1666, 0.8359], ["S", "4a", 0.3147, 0.369, 0.2363], ["S", "4a", 0.389, 0.1864, 0.6027], ["S", "4a", 0.4248, 0.2936, 0.923]], "relaxed_in": "r²SCAN", "before_relaxation": {"source": "a guess, made by putting other elements into another crystal's structure, and relaxing or resizing it with learned potentials", "space_group": "Cc", "cell": {"a": 17.269, "b": 6.773, "c": 10.334, "beta": 92.4}, "sites": [["Ag", "4a", 0, 0.1063, 0], ["Ag", "4a", 0.0644, 0.2991, 0.355], ["Ag", "4a", 0.2207, 0.3187, 0.0707], ["Ag", "4a", 0.2826, 0.1814, 0.4458], ["Ag", "4a", 0.4351, 0.1649, 0.1755], ["Si", "4a", 0.1433, 0.1813, 0.7127], ["Si", "4a", 0.3524, 0.3281, 0.778], ["S", "4a", 0.0556, 0.3191, 0.8183], ["S", "4a", 0.1141, 0.1147, 0.1672], ["S", "4a", 0.1664, 0.3341, 0.5413], ["S", "4a", 0.2488, 0.1709, 0.8464], ["S", "4a", 0.3225, 0.3716, 0.2476], ["S", "4a", 0.3929, 0.1846, 0.6117], ["S", "4a", 0.4335, 0.289, 0.9349]]}}, "values": {"formation_energy_eV_per_atom": -0.404, "energy_above_hull_meV_per_atom": 20, "cohesive_energy_eV_per_atom": 3.57, "band_gap_eV": 0.0, "states_at_fermi_level_per_eV_per_atom": 0.71, "unenhanced_sommerfeld_coefficient_mJ_per_K2_per_mol_of_atoms": 1.68, "density_g_per_cm3": 4.54, "volume_Å3_per_atom": 21.43, "magnetic_order": "none", "dimensions_of_bonding": 3, "is_polar": true, "nearest_neighbours_Å": {"Si–S": 2.1, "Ag–S": 2.48}, "neighbours": {"Ag1": "4 S at 2.51 to 2.64 Å and 1 Ag at 3.24 Å [AgS₄, with angles of 102, 104, 111 and 130°]", "Ag2": "4 S at 2.50 to 2.61 Å and 1 Ag at 3.24 Å [AgS₄ tetrahedron, angles 97 to 116°]", "Ag3, Ag4 and Ag5": "4 S at 2.48 to 2.70 Å [AgS₄ tetrahedron, angles 93 to 128°]", "Si1 and Si2": "4 S at 2.10 to 2.23 Å [SiS₄ tetrahedron, angles 101 to 113°]", "S1, S2, S3, S5, S6 and S7": "1 Si at 2.10 to 2.12 Å and 3 Ag at 2.48 to 2.68 Å", "S4": "2 Si at 2.22 and 2.23 Å (115° apart) and 2 Ag at 2.56 and 2.70 Å"}, "shortest_distances_of_other_pairs_Å": {"Ag–Si": 3.64, "Si–Si": 3.76}, "lowest_mixture_of_other_formulas": [{"formula": "Ag10Si3S11", "space_group": "P-1", "share_of_atoms": 0.857, "formation_energy_eV_per_atom": -0.4, "structure_is_from": "the Materials Project"}, {"formula": "SiS2", "space_group": "Ibam", "share_of_atoms": 0.107, "formation_energy_eV_per_atom": -0.759, "structure_is_from": "the Materials Project"}, {"formula": "S", "share_of_atoms": 0.036}], "energy_above_that_mixture_meV_per_atom": 20}, "notes_on_the_results": {"notes": ["Through their 4 S, Ag1, Ag2 and Ag5 each share corners with 8 Ag (Ag–S–Ag 80 to 115°) and 4 Si. Through their 4 S, Ag3 and Ag4 each share corners with 7 Ag (Ag–S–Ag 92 to 115°) and 5 Si. Through its 4 S, each Si shares corners with 11 Ag and 1 Si (Si–S–Si 115°).", "No lower state came from starting with parallel or opposed spins.", "Its Fermi level lies about 0.2 eV below a gap of about 2.0 eV, with 2 holes between them for every 28 atoms."]}, "run_times": {"relaxation_and_ground_state": ["The learned potential PET-MAD, first guess at the structure, which DFT may not use (28 atoms): 18 s on 4 vCPUs (Intel Xeon).", "r²SCAN single point, 16 runs: from 16 s (28 atoms, 60 k-points, light settings) to 63 s (28 atoms, 60 k-points, spin-polarised, light settings) on 16 vCPUs, summing to 10 min.", "r²SCAN relaxation (28 atoms, 72 k-points, 7 steps): 61 s on 16 vCPUs (AMD EPYC).", "r²SCAN single point with band energies (28 atoms, 80 k-points, bands at 112 k-points): 69 s on 16 vCPUs (AMD EPYC).", "Together these used 3.3 vCPU-hours."]}}